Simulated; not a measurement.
{"property": "XPS core-level shifts at a defect", "host": "α-Al₂O₃", "formula": "Al2O3", "space_group": "R-3c", "defect": "C on a site of Al next to F on a site of O", "symbol": "C_Al–F_O(0)", "charge": 0, "series": ["Core-level shifts of C in α-Al₂O₃", "Core-level shifts of F in α-Al₂O₃", "Core-level shifts of the host's atoms around a guest on a site of Al next to F on a site of O in α-Al₂O₃"], "method": "Every value is calculated by DFT, and not measured, in the plane-wave PAW program VASP 6.6.1. The cell has 190 sites, on a lattice from r²SCAN in our DFT code, with one mean-value k-point, a cutoff of 410 eV and the PAW files Al_GW, C, F and O. The start is the lowest state of this charge in an earlier search of many sites, shapes and spins, in r²SCAN and HSE06. Its relaxation is in the meta-GGA r²SCAN, as a closed shell. That state's bonds, charges and core levels are used to choose at most three atoms, within 5.5 Å of the defect. On that structure, r²SCAN, the screened hybrid HSE06 and the GGA PBEsol give each one's binding energy as the difference of two total energies (ΔSCF), without and with a whole core hole. Its electron leaves the cell, the valence electrons relax, and the atoms and the other core electrons are held. The hole has no spin, and there is no spin–orbit coupling. Such an energy holds a constant of the PAW file, so only its shift is given, from a reference in the same supercell. Our own code aligns each cell with the perfect one by its far atoms' core levels, and takes out the potential of a charged defect's images, as Kumagai and Oba's point charges (Phys. Rev. B 89, 195205) in the crystal's calculated static permittivity. Bader charges are from critic2, with the smooth valence density summed in the whole density's basins, so they can differ from all-electron ones. The warm-ups start from neutral atoms' density, which in a charged cell draws a harmless warning from VASP's mixer (BRMIX).", "definitions": "A positive shift is to a higher binding energy. It's that between two peaks of one sample, with one Fermi level, in the limit of few defects. A defect that moves the Fermi level also moves all the peaks together, which isn't counted. A charged defect's own potential is counted, with no screening by free carriers or by a nearby defect of the other sign. The initial-state part is from the Kohn–Sham core level in the ground state, and the screening part is the rest, which is negative where the electrons screen the hole better than at the reference. The final state is the one that an SCF with a closed shell reached, and there are no satellites, widths or intensities. Few atoms lie beside a dilute defect, so a shift doesn't show that its peak could be seen. A small v is a vacancy.", "lab_check": "This method missed its lab check, whose mark was a mean miss of 25%. On 36 shifts of a host's atom with one or two known bonds changed, r²SCAN's mean miss was 0.63 eV, or 56% of the measured shifts' mean size (59% in HSE06 and 52% in PBEsol). Of the 34 that were measured at 0.3 eV or more, it gave 33 the right sign and 1 almost no shift, but it gave the smaller shift of Si–H in silicon the wrong sign. All are lines of O, C, Si, Ge or As, so no metal's line was checked, and none was measured at a lone defect in a bulk crystal. They are of the same bond at a surface, at an interface or in a film, where its strain, screening and charge differ. Our shift was too large in 13 of the 14 where our defect was charged (mostly O–H), and too small in 15 of the 22 where it was neutral. On 6 shifts between two forms of a guest, mostly in heavily doped or implanted samples, r²SCAN's mean miss was 2.55 eV (89%), with every sign right. Most of that miss is from two shifts in SiO₂ between forms of opposite charge, which it made about 2.5 times too large.", "known_error": "In our tests in r²SCAN, a cell about twice as large moved 35 shifts at 16 charged defects by a mean 0.02 eV (1.5% of their mean size) and at most 0.08, and 12 shifts at 6 neutral ones by a mean 0.04 eV (6%) and at most 0.15, at a deep defect in silicon. A cutoff of 600 eV with harder PAW files for the light elements moved 20 shifts by a mean 0.01 eV (0.7%). Like atoms' core levels in the perfect cells differ by up to 0.04 eV, and mostly by under 0.01, so a shift of under 0.1 eV means little. Searching 61 defects again, with three times the random moves, found a lower state at 7 of their 183 stable charges (4%).", "lines": [{"line": "C 1s", "atom": "C1", "which": "the defect's own C", "neighbours_in_r²SCAN": "3 O at 1.49 to 1.52 Å and 1 Al at 2.11 Å", "Bader_charge_in_r²SCAN_e": 0.82, "against": "the line of C_Al(+1) in the same crystal", "note": "With the hole in the reference the lowest empty level lies only 0.16 eV in r²SCAN and 0.14 eV in PBEsol above the highest filled one, at this k-point. So some charge may have fallen towards that hole, or another final state may lie close by, and this shift is less sure.", "shift_eV": {"r²SCAN": -4.32, "HSE06": -4.55, "PBEsol": -3.86}, "agreement_between_methods": "The three methods agree on the sign. They span 0.69 eV, or 16% of their mean size.", "parts_in_r²SCAN_eV": {"initial_state": -4.29, "screening": -0.03}, "alignment_and_images_included_in_r²SCAN_eV": -0.33, "reference_sites_in_r²SCAN": [{"neighbours": "3 O at 1.30 Å", "Bader_charge_e": 2.31}]}, {"line": "F 1s", "atom": "F2", "which": "the defect's own F", "neighbours_in_r²SCAN": "3 Al at 1.84 to 2.09 Å", "Bader_charge_in_r²SCAN_e": -0.92, "against": "the line of F_O(+1) in the same crystal", "shift_eV": {"r²SCAN": -0.73, "HSE06": -0.71, "PBEsol": -0.7}, "agreement_between_methods": "The three methods agree on the sign. They span 0.03 eV, or 4% of their mean size.", "parts_in_r²SCAN_eV": {"initial_state": -0.97, "screening": 0.24}, "alignment_and_images_included_in_r²SCAN_eV": -0.38, "reference_sites_in_r²SCAN": [{"neighbours": "4 Al at 1.94 to 2.18 Å", "Bader_charge_e": -0.94}]}, {"line": "O 1s", "atom": "O5", "which": "the O whose bonds the defect changes most, or one of several such, which is on or near a site of its own, 1.5 Å from the nearest part of the defect", "neighbours_in_r²SCAN": "1 C at 1.52 Å and 3 Al at 1.95 to 2.10 Å", "Bader_charge_in_r²SCAN_e": -1.4, "against": "the line of O in the perfect crystal", "shift_eV": {"r²SCAN": 0.81, "HSE06": 0.84, "PBEsol": 0.83}, "agreement_between_methods": "The three methods agree on the sign. They span 0.03 eV, or 4% of their mean size.", "parts_in_r²SCAN_eV": {"initial_state": 1.3, "screening": -0.49}, "alignment_and_images_included_in_r²SCAN_eV": -0.04, "reference_sites_in_r²SCAN": [{"neighbours": "4 Al at 1.86 to 1.97 Å", "Bader_charge_e": -1.67}]}], "structure_in_r²SCAN": {"shape": "One C lies between the sites, with 3 O at 1.49 to 1.52 Å and 1 Al at 2.11 Å. One F lies on a 4-fold site of O, with 3 Al at 1.84 to 2.09 Å. A 6-fold site of Al is empty, 1.43 Å from the C and 2.12 Å from the F. Those two atoms are 3.24 Å apart.", "largest_force_eV_per_Å": 0.03, "triplet_above_the_closed_shell_at_this_structure_and_k_point_eV": 5.29, "nearest_and_most_shifted_atoms": {"columns": "atom, x, y and z (Å from the defect's middle), Bader charge (e), and initial-state shift (eV; Al 2p, C 1s, F 1s and O 1s) from its own site in the perfect crystal, or for one of the defect's own atoms from its reference", "rows": ["C1 0.264 -0.456 1.418 +0.82 -4.29", "F2 -0.534 0.919 -1.407 -0.92 -0.97", "O3 -1.141 -0.516 0.920 -1.41 +1.27", "O4 1.040 -1.647 0.934 -1.40 +1.22", "O5 0.916 0.829 0.924 -1.40 +1.30", "Al6 0.266 2.266 -0.435 +2.52 +0.69", "Al7 -2.190 0.915 -2.266 +2.52 +0.27", "O8 1.768 -0.439 -1.472 -1.64 -1.11", "Al9 0.330 -0.560 -2.612 +2.52 -0.30", "Al10 0.272 -0.462 3.528 +2.50 +0.03", "O11 -0.485 -1.773 -1.492 -1.64 -1.10", "O12 -0.550 -2.071 3.077 -1.67 -0.08", "O13 -0.718 1.057 3.088 -1.67 -0.03", "O14 2.077 -0.361 3.079 -1.67 -0.08", "O15 -1.368 -0.326 -3.498 -1.67 -0.05", "O16 -1.399 2.178 -3.518 -1.67 +0.06", "Al17 2.645 0.913 -2.207 +2.51 -0.42", "O18 1.000 3.479 0.863 -1.68 +0.39"]}, "references": {"C_Al(+1)": "One C lies 0.86 Å from a 6-fold site of Al, with 3 O at 1.30 Å.", "F_O(+1)": "One F lies on a 4-fold site of O, with 4 Al at 1.94 to 2.18 Å."}, "primitive_cell_Å": ["-4.7596 0.0000 0.0000", "2.3798 -4.1219 0.0000", "-2.3798 1.3740 4.3321"], "supercell_matrix": [[-2, -3, -1], [0, 2, -1], [3, 0, -1]], "nearest_image_Å": 12.7}, "run_times": ["r²SCAN relaxation in VASP, with core levels and a triplet's single point, 3 runs (190 atoms): 535 to 905 s each on 16 vCPUs (AMD EPYC).", "r²SCAN relaxation of the perfect cell in VASP, with core levels and Bader charges (190 atoms): 284 s on 16 vCPUs (AMD EPYC).", "r²SCAN single point in VASP, and its Bader charges in critic2, 4 runs (190 atoms): 181 to 226 s each on 16 vCPUs (AMD EPYC).", "r²SCAN single points without a core hole and with each, in VASP, from a semilocal warm-up, 4 runs (190 atoms): 305 to 1,073 s each on 16 vCPUs (AMD EPYC).", "HSE06 single point without a core hole, in VASP, from a semilocal warm-up, 4 runs (190 atoms): 828 to 1,161 s each on 16 vCPUs (AMD EPYC, Intel Xeon).", "HSE06 single point with a core hole, in VASP, from a semilocal warm-up, 6 runs (190 atoms): 1,090 to 1,529 s each on 16 vCPUs (AMD EPYC, Intel Xeon).", "PBEsol single points without a core hole and with each, in VASP, from a semilocal warm-up, 4 runs (190 atoms): 150 to 480 s each on 16 vCPUs (AMD EPYC, Intel Xeon).", "PBEsol single point without a core hole, in VASP, from a semilocal warm-up (190 atoms): 63 s on 16 vCPUs (Intel Xeon)."]}